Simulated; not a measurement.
{"material": "amorphous Al₃O₃N", "defect": "N in place of O", "method": "These results are calculated by density functional theory, in the hybrid HSE06 unless a key names another functional. The film is modelled by 6 periodic cells, with no surface, which were chosen from 12 for a low energy and a wide gap. First the learned potential PET-MAD-S 1.6 quenched them from the melt at about 60 K/ps, with springs to keep hot anions from pairing. r²SCAN then aged each by keeping whichever of over 100 local disturbances lowered it, and r²SCAN+rVV10 relaxed it to zero stress. Plain r²SCAN then relaxed its atoms once more. Each site is a random O atom of a cell. The film only relaxes about the defect, and isn't melted or annealed with it, so an impurity that was there during growth may be bonded otherwise. Our plane-wave PAW DFT code relaxed each charge at fixed volume and spin, first in r²SCAN (500 eV) from distorted starts and from the neighbouring charges' structures, and then in HSE06 (450 eV) from the best of those, and at some sites also from the bond that two holes make in the cell with nothing added, at the k-point (¼, ¼, ¼), with Γ too for the band edges. Spin–orbit coupling and zero-point motion are left out. Charged cells have Kumagai and Oba's correction, and vertical levels that of Gake et al., both in our own code, with the film's dielectric constants from perturbation theory in r²SCAN, at Γ in one to three of its cells. A carrier that is trapped away from the defect gets a point charge of its own, even in a neutral cell. Where such a neutral has one pair and no spin, the defect's point charge is shifted by the dipole of the ions' moves. With a distant carrier the correction is rough, and can be off by more than the error stated below.", "known_error": "In our tests, mostly on vacancies, H and main-group guests in oxides and nitrides, a site's thermodynamic level in HSE06 moved by 0.05 eV in VASP at the same structures (root mean square), by 0.2 in a cell four times as large, and by 0.2 with 60% more starts, which moved a mean of six sites by 0.1. Most hardly moved, and a few by 1 eV or more. Those starts moved HSE06's vertical levels by 0.4 eV, and formation energies in both HSE06 and r²SCAN by 0.2, apart from two sites in Si₃N₄. Where we compared them, HSE06's gaps of such cells lay from about 1.5 eV under measured ones (SiO₂ and AlN) to about 1 over (Nb₂O₅), so whether a level near an edge is in a real film's gap isn't settled.", "check_against_measurements": "We found no measured level of an identified defect in an amorphous nitride. In HSE06, eleven vertical levels in amorphous oxides were 0.9 eV from measured absorption, photoemission and detrapping energies (root mean square), which misses our bar of 0.6, though an absorption also has the attraction that these leave out. The error in a change was 1.2 eV, against 2.1 for predicting none. HSE06's thermodynamic levels in two silicate glasses failed against redox potentials in melts: under 80% of pairs were in order, and changes were worse than predicting none. A melt compensates each charge and these cells don't, and the errors follow the defect's charge, by about 1 eV for each unit.", "definitions": "A level is the Fermi level at which two relaxed charges are equal in energy, whatever barrier lies between them. A vertical level keeps the atoms of its first charge, and has no attraction between electron and hole. Each method's edges are its own highest filled and lowest empty levels of the same cell with nothing added. They can be tail states, and they and the film's own traps can lie on the miscoordinated atoms that a fast quench leaves. U is the level at which a charge gains an electron less that at which it loses one. It is given only at sites where every carrier is on or beside the defect, so its mean needn't be the difference of the mean levels. A carrier counts as spread if under about half of it lies in a sphere of 15 atoms' volume. So small a cell can't hold a shallow, hydrogen-like state. A state with no unpaired electron is spin-restricted. Each method has its own state of each charge, which is the lowest that it found before any correction, except that one with a spread carrier has to be 0.7 eV lower to count, and one with a carrier trapped elsewhere 0.5 eV. Charges that weren't tried can be lower, as the film itself can trap further carriers. A bond is any contact within 0.45 Å of the covalent radii's sum that no third atom bridges at over 80°. But two cations, or two anions, that have two N or O neighbours in common count as bonded only if they share a filled orbital near the gap. Formation energies have the Fermi level at the method's own valence edge, and exchange atoms with N₂ molecules and O₂ molecules. They leave out what the glass itself gained, where undoing the defect shows a gain.", "charges_tried": ["+1", "0", "−1"], "sites": 6, "levels": [{"charges": "+1/0", "above_valence_edge_in_hse06_ev": null, "below_conduction_edge_in_hse06_ev": null, "above_valence_edge_by_site_in_hse06_ev": [null, 2.15, 1.76, 1.23, 1.79, 0.48], "above_valence_edge_where_all_carriers_are_on_or_beside_the_defect_in_hse06_ev": null, "above_valence_edge_in_r2scan_ev": null, "notes_on_hse06": ["At 2 of the 6 sites a carrier lies mainly on the film's atoms beyond the defect's first neighbours at charge +1, in a trap that the film has anyway or that the defect made.", "At 1 of the 6 sites there is no value, as at charge +1 two holes may do better in the bond that they make in the cell with nothing added, which the search didn't settle."]}, {"charges": "0/−1", "above_valence_edge_in_hse06_ev": {"mean": 1.56, "standard_deviation": 0.24, "sites": 6}, "below_conduction_edge_in_hse06_ev": {"mean": 3.01, "standard_deviation": 0.31, "sites": 6}, "above_valence_edge_by_site_in_hse06_ev": [1.25, 1.75, 1.55, 1.85, 1.63, 1.3], "above_valence_edge_in_r2scan_ev": {"mean": 0.97, "standard_deviation": 0.26, "sites": 6}}, {"charges": "+1/−1", "above_valence_edge_in_hse06_ev": null, "below_conduction_edge_in_hse06_ev": null, "above_valence_edge_by_site_in_hse06_ev": [null, 1.95, 1.66, 1.54, 1.71, 0.89], "above_valence_edge_where_all_carriers_are_on_or_beside_the_defect_in_hse06_ev": null, "above_valence_edge_in_r2scan_ev": null, "notes_on_hse06": ["At 2 of the 6 sites a carrier lies mainly on the film's atoms beyond the defect's first neighbours at charge +1, in a trap that the film has anyway or that the defect made.", "At 1 of the 6 sites there is no value, as at charge +1 two holes may do better in the bond that they make in the cell with nothing added, which the search didn't settle."]}], "vertical_levels": [{"from_charge": "0", "to_charge": "+1", "above_valence_edge_in_hse06_ev": {"mean": -0.33, "sites": 1}, "below_conduction_edge_in_hse06_ev": {"mean": 5.09, "sites": 1}, "above_valence_edge_by_site_in_hse06_ev": [null, -0.33, null, null, null, null], "notes_on_hse06": ["At 5 of the 6 sites there is no value, as a carrier lay away from the defect, the orbital nearest the gap wasn't the defect's, the changed state wasn't found on it, a calculation failed, or a relaxed state is in doubt. Any mean leaves such sites out.", "At 1 of the 6 sites it lies within the valence band."]}, {"from_charge": "0", "to_charge": "−1", "above_valence_edge_in_hse06_ev": {"mean": 3.11, "standard_deviation": 0.38, "sites": 6}, "below_conduction_edge_in_hse06_ev": {"mean": 1.46, "standard_deviation": 0.37, "sites": 6}, "above_valence_edge_by_site_in_hse06_ev": [3.06, 3.68, 2.79, 3.11, 3.37, 2.65]}, {"from_charge": "−1", "to_charge": "0", "above_valence_edge_in_hse06_ev": {"mean": 0.4, "standard_deviation": 0.29, "sites": 4}, "below_conduction_edge_in_hse06_ev": {"mean": 4.1, "standard_deviation": 0.29, "sites": 4}, "above_valence_edge_by_site_in_hse06_ev": [null, null, 0.39, 0.74, 0.42, 0.04], "notes_on_hse06": ["At 2 of the 6 sites there is no value, as a carrier lay away from the defect, the orbital nearest the gap wasn't the defect's, the changed state wasn't found on it, or a calculation failed. Any mean leaves such sites out."]}], "u_by_charge_in_hse06_ev": {"0": null}, "states_in_hse06": [{"charge": "+1", "sites_by_where_its_carriers_lie": null, "sites_where_it_is_the_lowest_of_the_charges_tried_somewhere_in_the_gap": 5, "sites_where_the_lowest_charge_is_unknown_as_one_has_no_energy": 1, "sites_by_unpaired_electrons": null, "sites_by_element_with_most_spin": null, "sites_with_a_new_bond_between_anions": null, "bonds_of_the_added_N": null, "formation_energy_in_hse06_ev": null, "formation_energy_in_r2scan_ev": null}, {"charge": "0", "sites_by_where_its_carriers_lie": {"on or beside the defect": 6}, "sites_where_it_is_the_lowest_of_the_charges_tried_somewhere_in_the_gap": 2, "sites_where_the_lowest_charge_is_unknown_as_one_has_no_energy": 1, "sites_by_unpaired_electrons": {"1": 6}, "sites_by_element_with_most_spin": {"N": 6}, "spin_on_the_added_N_where_the_state_has_unpaired_electrons": {"mean": 0.83, "standard_deviation": 0.04, "sites": 6}, "bonds_of_the_added_N": {"Al": {"mean_number": 3.0, "mean_length_angstrom": 1.88}}, "formation_energy_in_hse06_ev": {"mean": 5.24, "standard_deviation": 0.15, "sites": 6}, "formation_energy_in_r2scan_ev": {"mean": 5.16, "standard_deviation": 0.15, "sites": 6}}, {"charge": "−1", "sites_where_it_is_the_lowest_of_the_charges_tried_somewhere_in_the_gap": 5, "sites_where_the_lowest_charge_is_unknown_as_one_has_no_energy": 1, "sites_by_unpaired_electrons": {"0": 6}, "bonds_of_the_added_N": {"Al": {"mean_number": 3.3, "mean_length_angstrom": 1.81}}, "formation_energy_in_hse06_ev": {"mean": 6.8, "standard_deviation": 0.31, "sites": 6}, "formation_energy_in_r2scan_ev": {"mean": 6.14, "standard_deviation": 0.3, "sites": 6}}], "film": {"cells": 6, "atoms_in_a_cell": {"Al": 48, "N": 16, "O": 48}, "atoms_of_all_its_cells_by_number_of_bonds_in_r2scan": {"Al": {"4": 186, "5": 93, "6": 9}, "N": {"3": 4, "4": 92}, "O": {"2": 8, "3": 255, "4": 25}}, "density_in_r2scan_rvv10_g_per_cm3": 3.16, "static_dielectric_constant_in_r2scan": 9.03, "electronic_dielectric_constant_in_r2scan": 3.19, "gap_in_hse06_ev": 4.57, "gap_in_r2scan_ev": 3.68, "cells_found_to_trap_one_hole_stably_with_nothing_added_in_hse06": "6 of 6", "level_of_that_hole_above_valence_edge_in_hse06_ev": {"mean": 0.97, "standard_deviation": 0.38, "sites": 6}, "cells_found_to_trap_one_electron_stably_with_nothing_added_in_hse06": "0 of 6"}, "run_times": ["a batch of r²SCAN relaxations in our DFT code, 78 runs (112 atoms): 11 to 456 s each on 16 vCPUs (AMD EPYC).", "a batch of r²SCAN single points in our DFT code, 6 runs (112 atoms): 9 to 14 s each on 16 vCPUs (AMD EPYC).", "a batch of HSE06 relaxations in our DFT code, 32 runs (2 to 112 atoms): 13 to 518 s each on 16 vCPUs (AMD EPYC).", "a batch of HSE06 single points in our DFT code, 12 runs (112 atoms): 21 to 518 s each on 16 vCPUs (AMD EPYC).", "a further HSE06 relaxation in our DFT code, 2 runs (112 atoms): 109 to 357 s each on 16 vCPUs (Intel Xeon).", "a further r²SCAN relaxation in our DFT code, 2 runs (112 atoms): 16 to 45 s each on 16 vCPUs (Intel Xeon)."]}